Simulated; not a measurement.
{"formula": "Ba2Rh2Zn3", "space_group": "C2/m", "property": "electric field gradients and quadrupole couplings", "method": {"name": "r²SCAN", "program": "dft", "known_error": "In our tests on 74 crystals, 83 quadrupole couplings of various elements lay typically 10% from the measured ones, and within 25% four times in five, though small ones can be far off."}, "notes": ["The gradients are for atoms at rest. Vzz is the tensor's principal value of largest size. A coupling is the size of eQVzz/h, for the isotope's tabulated quadrupole moment Q (Stone, IAEA, INDC(NDS)-0833, 2021). A site's number counts its element's sites in the structure's order."], "caution": "Some of these results are doubtful; see the notes after them.", "structure": {"cell": {"a": 11.413, "b": 4.223, "c": 7.64, "beta": 120.43}, "sites": [["Ba", "4i", 0.3721, 0, 0.2361], ["Rh", "4i", 0.3721, 0, 0.8021], ["Zn", "2a", 0, 0, 0], ["Zn", "4i", 0.1716, 0, 0.4236]], "relaxed_in": "r²SCAN", "starting_structure": "a calculated one from the Alexandria database"}, "values": {"sites": {"Ba": {"Vzz_1e21_V_per_m2": -16.7, "asymmetry": 0.77, "isotope": "137Ba", "quadrupole_coupling_size_MHz": 95.0, "highest_NQR_line_MHz": 52.0}, "Rh": {"Vzz_1e21_V_per_m2": 9.63, "asymmetry": 0.46}, "Zn1": {"Vzz_1e21_V_per_m2": 8.99, "asymmetry": 0.39, "Vzz_axis": "at 89° to its shortest bond (to Rh)", "isotope": "67Zn", "quadrupole_coupling_size_MHz": 26.5, "highest_NQR_line_MHz": 7.73}, "Zn2": {"Vzz_1e21_V_per_m2": 7.66, "asymmetry": 0.2, "Vzz_axis": "at 78° to its shortest bond (to Rh)", "isotope": "67Zn", "quadrupole_coupling_size_MHz": 22.6, "highest_NQR_line_MHz": 6.73}}}, "ground_state": {"method": "r²SCAN", "program": "dft", "energy_above_hull_meV_per_atom": 30, "magnetic_order": "none"}, "notes_on_the_results": {"notes": ["At Ba and Rh, a coarser mesh of k-points may change the gradient by up to a quarter, or by 0.04 × 10²¹ V/m² where it is small."]}, "run_times": {"this_property": ["r²SCAN single point with electric field gradients, 2 runs (7 atoms): 17 s (1,344 k-points) and 24 s (2,673 k-points) on 16 vCPUs (AMD EPYC)."]}}